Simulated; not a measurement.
{"formula": "LaTiSbO6", "space_group": "P312", "property": "relaxed structure and formation energy", "method": {"name": "r²SCAN", "program": "dft", "known_error": "On oxides and halides in our tests, it missed measured formation enthalpies by 0.07 eV per atom and volumes by 1% on average. Its competing phases and elements may have used any of our builds. Put on one zero, their energies agreed within 0.13 meV per atom in nine of ten, but about one magnetic run in fifty ended in another state."}, "notes": ["A learned potential took the relaxation's first steps, and DFT finished it. No distortion of lower symmetry was looked for, except any that an order of spins or orbitals brings, so the crystal may be unstable against one.", "The values with spin–orbit coupling rest on a further run, with no atom moved. All the others leave it out.", "The hull is built from a list of measured and predicted phases of these elements, in the same method. Most of those were relaxed by a learned potential and then loosely by DFT, which in a few left the potential's cell as it was.", "In our tests the cohesive energies of 22 transition metals missed by 0.4 eV per atom on average, and a compound carries its elements' errors in proportion.", "The relaxed crystal is itself among the listed phases, one from the Materials Project.", "In a wide-gap oxide of Ti, V, Nb, Ta, Mo or W, the gap in r²SCAN is typically 0 to 15% below the measured edge of absorption, by our tests."], "structure": {"cell": {"a": 5.225, "c": 5.187}, "sites": [["La", "1a", 0, 0, 0], ["Ti", "1d", "1/3", "2/3", 0.5], ["Sb", "1f", "2/3", "1/3", 0.5], ["O", "6l", 0.0019, 0.3754, 0.289]], "relaxed_in": "r²SCAN", "before_relaxation": {"source": "a calculated one from the Materials Project", "space_group": "P312", "cell": {"a": 5.291, "c": 5.187}, "sites": [["La", "1a", 0, 0, 0], ["Ti", "1d", "1/3", "2/3", 0.5], ["Sb", "1f", "2/3", "1/3", 0.5], ["O", "6l", 0.0032, 0.3761, 0.2856]]}}, "values": {"formation_energy_eV_per_atom": -2.842, "energy_above_hull_meV_per_atom": 8, "cohesive_energy_eV_per_atom": 5.98, "band_gap_eV": 3.47, "gap_is_direct": false, "least_direct_gap_eV": 3.59, "density_g_per_cm3": 5.48, "volume_Å3_per_atom": 13.63, "magnetic_order": "none", "formation_energy_with_spin_orbit_eV_per_atom": -2.838, "band_gap_with_spin_orbit_eV": 3.47, "least_direct_gap_with_spin_orbit_eV": 3.58, "dimensions_of_bonding": 3, "is_polar": false, "nearest_neighbours_Å": {"Ti–O": 1.97, "Sb–O": 1.98, "La–O": 2.46}, "neighbours": {"La": "6 O at 2.46 Å [LaO₆ octahedron, angles 87 to 93°]", "Ti": "6 O at 1.97 Å [TiO₆ octahedron, angles 81 to 96°]", "Sb": "6 O at 1.98 Å [SbO₆ octahedron, angles 80 to 96°]", "O": "1 Ti at 1.97 Å, 1 Sb at 1.98 Å (Ti–O–Sb 100°) and 1 La at 2.46 Å"}, "shortest_distances_of_other_pairs_Å": {"Ti–Sb": 3.02, "La–Ti": 3.98, "La–Sb": 3.98}, "lowest_mixture_of_other_formulas": [{"formula": "LaSbO4", "space_group": "P2_1/c", "share_of_atoms": 0.667, "formation_energy_eV_per_atom": -2.58, "structure_is_from": "the Materials Project"}, {"formula": "TiO2", "space_group": "I4_1/amd", "share_of_atoms": 0.333, "formation_energy_eV_per_atom": -3.326, "structure_is_from": "the Materials Project"}], "energy_above_that_mixture_meV_per_atom": -14}, "notes_on_the_results": {"notes": ["Through its 6 O, La shares corners with 6 Ti and 6 Sb. Through its 6 O, Ti shares edges with 3 Sb, and corners with 6 La. Through its 6 O, Sb shares edges with 3 Ti, and corners with 6 La.", "The formation energy is relative to double hcp La, ω-Ti (lower in r²SCAN than its usual form), rhombohedral Sb and O₂ molecules.", "The crystal lies 8 meV per atom above another structure of this formula, one built by analogy with a form of LaTiTaO₆, in space group Pna2_1. That structure has a formation energy of −2.850 eV per atom and 12.6 Å³ per atom, and is listed with 36 atoms in its primitive cell. On its own mesh of k-points, that structure's gap is 3.3 eV in r²SCAN.", "The TiO₂ in the mixture lies 14 meV per atom below its usual form, which is in space group P4_2/mnm (COD 9001681).", "No moments survive from a start with parallel spins.", "The band gap is indirect, from a point near k = (0.25, 0.25, 0.12) to Γ. The least direct gap lies at Γ. Here k is in the reciprocal axes of the conventional cell."]}, "run_times": {"relaxation_and_ground_state": ["r²SCAN single point, 3 runs (9 atoms): from 8 s (7×7×7 k-mesh) to 16 s (81 k-points, spin-polarised) on 4 vCPUs, summing to 32 s.", "r²SCAN relaxation (9 atoms, 81 k-points, 5 steps): 23 s on 4 vCPUs (AMD EPYC 7R43).", "r²SCAN single point with band energies, 2 runs (9 atoms, 81 k-points): 8 s (bands at 66 k-points) and 8 s (bands at 15 k-points) on 4 vCPUs (Intel Xeon).", "r²SCAN+SOC single point with band energies (9 atoms, 4×4×4 k-mesh, bands at 10 k-points): 12 s on 4 vCPUs (AMD EPYC 9R45).", "Together these used 5.5 vCPU-minutes."]}}